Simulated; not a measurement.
{"formula": "Ta2Be", "space_group": "I4/mcm", "property": "optical response and colour of a metal", "method": {"name": "r²SCAN", "program": "dft", "known_error": "In our tests on 21 metals, its reflectance near 633 nm missed the measured one by 4 percentage points in the median, but by 19 to 28 in copper, TiN and AuAl₂, and in an earlier test by 38 in VN."}, "notes": ["The spectrum is that of independent particles, without local fields or spin–orbit coupling. The free electrons' damping isn't calculated, but taken as 0.1 eV. The transitions between bands are smeared by 0.1 eV, and their lifetimes, which would smooth peaks and dips, are left out.", "A reflectance is a flat surface's at normal incidence, and the colour is that of its mirror reflection in daylight. They and ε are means over polarisations. The film is free-standing and has that mean ε, and the sunlight is AM1.5G. The sphere is far smaller than the wavelength, and a value for a range is a mean over photon energy.", "The lowest plasmon is taken as the first energy at which ε₁ rises through zero with an ε₂ under 2, or under 5 if that zero is sharp. The strongest peak of energy loss can lie far higher. Over 8 eV ε₁ often grazes zero, so the plasmon can be many eV wide, and another zero could have counted. Its energy hasn't been tested against measurement."], "structure": {"cell": {"a": 6.012, "c": 4.896}, "sites": [["Ta", "8h", 0.1601, 0.6601, 0], ["Be", "4a", 0, 0, 0.25]], "relaxed_in": "r²SCAN", "starting_structure": "a calculated one from the Materials Project"}, "values": {"unscreened_plasma_energy_of_free_electrons_eV": 4.28, "least_unscreened_plasma_energy_over_polarisations_eV": 3.96, "polarisation_of_plasmon_and_onset": "along c", "lowest_plasmon_eV": 8.98, "interband_onset_eV": null, "reflectance_percent": {"450 nm": 50, "550 nm": 51, "633 nm": 58, "650 nm": 59}, "permittivity_at_633_nm": {"ε1": -2.0, "ε2": 21}, "interband_ε2": {"0.5 eV": 56, "0.75 eV": 34, "1 eV": 34, "1.25 eV": 37, "1.5 eV": 30, "2 eV": 20, "3 eV": 15, "5 eV": 12}, "plasmonic_quality_−ε1/ε2_at_633_nm": 0.1, "colour_CIELAB": {"L*": 78, "a*": 3, "b*": 3, "C*": 4}, "sunlight_absorbed_by_an_opaque_piece_percent": 41, "daylight_through_a_10_nm_film_percent": 24, "width_of_hyperbolic_range_eV": 0.0, "absorption_of_a_small_sphere_in_water_um2_per_um3": {"400 to 700 nm": 14, "700 to 1350 nm": 4.2}, "mean_interband_ε2_from_800_to_2500_nm": 36}, "ground_state": {"method": "r²SCAN", "program": "dft", "energy_above_hull_meV_per_atom": 0, "magnetic_order": "none"}, "notes_on_the_results": {"notes": ["The free electrons' plasma energy is 4.28 eV (4.0 across c and 4.8 along c). The plasmon is given for light polarised along c, where the crystal conducts best. That polarisation's ε₁ first rises through zero at 2.58 eV, but with an ε₂ of 13 that is too damped to count as a plasmon. The lowest zero that is sharp, or has little loss, is the plasmon at 8.98 eV.", "For light polarised along c, the ε₂ of the transitions between bands is already over 1 at 0.3 eV, the lowest energy that is looked at, so no onset is given. A clear window, in which it stays under 1 just above the plasmon, is looked for only where the plasmon lies under 5 eV.", "At 633 nm, by axis, ε is 1.4 + 24i across c and −8.9 + 15i along c. Depending on the polarisation, it reflects 56% across c and 63% along c, a contrast of 8 points by the unrounded values.", "The absorption of a small sphere of it in water has no strong, clear peak between 0.5 and 5 eV, but rises to 41 μm² per μm³ by 5 eV. The sphere's plasmon needs ε₁ near −3.5 and a small ε₂.", "From 0.86 eV to 2.57 eV, ε₁ is negative for one polarisation and positive for another, and that is the widest of several such stretches. But to count as hyperbolic it has to be larger in size than ε₂ in both, and no such range is 0.05 eV wide. Within that stretch it comes nearest at 1.23 eV, where ε is 8.1 + 32i across c and −13 + 51i along c."]}, "run_times": {"this_property": ["r²SCAN single point with independent-particle optics (6 atoms, 9×9×9 k-mesh, 48 empty bands): 2.6 min on 4 vCPUs (AMD EPYC)."]}}